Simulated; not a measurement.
{"formula": "ScTiCu4Al2", "space_group": "I4_1/amd", "property": "relaxed structure and formation energy", "method": {"name": "r²SCAN", "program": "dft", "known_error": "On alloys and other crystals with few anions or none in our tests, it missed measured formation enthalpies by 0.05 eV per atom and volumes by 1.5% on average. Its competing phases and elements may have used any of our builds. Put on one zero, their energies agreed within 0.13 meV per atom in nine of ten, but about one magnetic run in fifty ended in another state."}, "notes": ["A learned potential took the relaxation's first steps, and DFT finished it. No distortion of lower symmetry was looked for, except any that an order of spins or orbitals brings, so the crystal may be unstable against one.", "The hull is built from a list of measured and predicted phases of these elements, in the same method. Most of those were relaxed by a learned potential and then loosely by DFT, which in a few left the potential's cell as it was.", "In our tests the cohesive energies of 22 transition metals missed by 0.4 eV per atom on average, and a compound carries its elements' errors in proportion.", "The states at the Fermi level are averaged over about 0.1 eV.", "The formation energy is relative to hcp Sc (ferromagnetic in r²SCAN, unlike the real metal; the moments lower that metal by about 40 meV per Sc atom), ω-Ti (lower in r²SCAN than its usual form), fcc Cu and fcc Al.", "Our list of phases has no other structure of this formula, so none was compared."], "values": {"formation_energy_eV_per_atom": -0.399, "energy_above_hull_meV_per_atom": 0, "cohesive_energy_eV_per_atom": 4.33, "band_gap_eV": 0.0, "states_at_fermi_level_per_eV_per_atom": 0.27, "unenhanced_sommerfeld_coefficient_mJ_per_K2_per_mol_of_atoms": 0.65, "density_g_per_cm3": 5.96, "volume_Å3_per_atom": 13.96, "magnetic_order": "none", "dimensions_of_bonding": 3, "is_polar": false, "nearest_neighbours_Å": {"Ti–Cu": 2.57, "Cu–Al": 2.6, "Sc–Cu": 2.68}, "neighbours": {"Sc": "8 Cu at 2.68 Å and 6 Al (2 at 3.00 and 4 at 3.03 Å)", "Ti": "8 Cu at 2.57 Å and 6 Al (4 at 3.03 and 2 at 3.08 Å)", "Cu": "2 Ti at 2.57 Å, 4 Al (2 at 2.60 and 2 at 2.66 Å), 2 Sc at 2.68 Å and 5 Cu (1 at 2.84, 2 at 3.03 and 2 at 3.04 Å)", "Al": "8 Cu (4 at 2.60 and 4 at 2.66 Å), 3 Sc (1 at 3.00 and 2 at 3.03 Å) and 3 Ti (2 at 3.03 and 1 at 3.08 Å)"}, "lowest_mixture_of_other_formulas": [{"formula": "ScCu2Al", "space_group": "Fm-3m", "share_of_atoms": 0.5, "formation_energy_eV_per_atom": -0.435, "structure_is_from": "the Materials Project"}, {"formula": "Cu2TiAl", "space_group": "Fm-3m", "share_of_atoms": 0.5, "formation_energy_eV_per_atom": -0.337, "structure_is_from": "the Materials Project"}], "energy_above_that_mixture_meV_per_atom": -13}, "structure": {"origin_choice": 2, "cell": {"a": 6.059, "c": 12.165}, "sites": [["Sc", "4a", 0, 0.75, 0.125], ["Ti", "4b", 0, 0.25, 0.375], ["Cu", "16f", 0.2655, 0, 0], ["Al", "8e", 0, 0.25, 0.1217]], "relaxed_in": "r²SCAN", "before_relaxation": {"source": "a calculated one from the Open Quantum Materials Database", "space_group": "I4_1/amd", "origin_choice": 2, "cell": {"a": 6.071, "c": 12.259}, "sites": [["Sc", "4a", 0, 0.75, 0.125], ["Ti", "4b", 0, 0.25, 0.375], ["Cu", "16f", 0.2651, 0, 0], ["Al", "8e", 0, 0.25, 0.1213]]}}, "notes_on_the_results": {"notes": ["The relaxed crystal is itself among the listed phases, one from OQMD.", "No lower state came from starting with parallel or opposed spins."]}, "run_times": {"relaxation_and_ground_state": ["The learned potential PET-MAD, first guess at the structure, which DFT may not use (16 atoms): 17 s on 4 vCPUs (AMD EPYC).", "r²SCAN single point, 8 runs (16 atoms): from 8 s (128 k-points, light settings) to 32 s (147 k-points, spin-polarised, light settings) on 4 vCPUs (AMD EPYC), summing to 2.5 min.", "r²SCAN single point, 3 runs (32 atoms, 64 k-points, spin-polarised, light settings): 18 to 28 s each on 16 vCPUs (AMD EPYC), summing to 69 s.", "r²SCAN relaxation (16 atoms, 200 k-points, 5 steps): 10 s on 16 vCPUs (AMD EPYC).", "r²SCAN single point with band energies (16 atoms, 200 k-points, bands at 112 k-points): 15 s on 16 vCPUs (AMD EPYC).", "Together these used 36 vCPU-minutes."]}}